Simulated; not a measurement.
{"material": "amorphous As₂₃Te₆₈S₉", "family": "selector and phase-change alloys", "design": {"base": "Te", "second": "S", "second_percent": 9, "third": "As", "third_percent": 23, "fourth": null, "fourth_percent": 0}, "nominal_atomic_percent": {"As": 23.0, "S": 9.0, "Te": 68.0}, "method": "A learned potential (a NEP) cooled 6 melts of about 100 atoms (starting temperature 1200 K) at 0.7 K/ps, under 0.3 GPa, and another, PET-MAD, annealed them. r²SCAN+rVV10 then relaxed each glass's atoms and volume at 0 K. The melts were cooled under a load, which was chosen to bring six trial glasses near their measured densities. So fast a quench leaves more disorder than a real glass has, and the composition may really crystallise or unmix. VASP then calculated the cells in r²SCAN+rVV10 at one k-point, without spin. A cell counts as relaxed if no force is over 0.15 eV/Å. A learned potential proposes how the ions follow a strain or a field, and directions in which it slides are pinned. That can leave one cell's modulus a fifth too high. The moduli are Voigt's averages, an upper bound. Neighbours are counted within 0.4 Å of the sum of their covalent radii but not across four-membered rings, and their means are over the atoms. The mean bond length averages each kind of bond's median. The formation energy is from the elements' crystals and molecules, whose runs had their own cutoff and k-meshes, with no correction. The electrons' responses are plain r²SCAN's. The spectrum is of independent electrons on a finer mesh, with the empty bands raised by HSE06's shift. Tauc's line is fitted where α is 100,000 to 400,000 per cm. The index is at 1550 nm, from that spectrum alone. The index leaves out the defects' absorption, below the Tauc gap or under 0.25 eV in r²SCAN. A nearly gapless cell's index can be a fifth from the others'.", "check_against_measurements": {"summary": "Against measurements on chalcogenide films and glasses, this method's mean error, and its root-mean-square error in a change, were: density 3% low and 4% (32 cases, and 1 with no value); Young's modulus 14% low and 20% (32 cases); index 7% high and 11% (18 cases); dielectric constant κ 4% high and 24% (8 cases, and 2 with no value); Tauc gap 22% low and 29% (27 cases). Over amorphous materials of all sorts, they were 1% high and 2% for 50 bond lengths, and 1% high and 13% for 53 coordination numbers. Between like materials the Tauc gap did no better than predicting no change. There were too few cases to judge dielectric constant κ. No formation energy or thermal conductivity was compared.", "properties": {"density": {"bar": "met", "least_change_taken_as_resolved": "10%"}, "Young's modulus": {"bar": "missed, with an error in a change of 20%, against a bar of 13% and 44% for predicting no change", "least_change_taken_as_resolved": "22%"}, "refractive index": {"bar": "missed, with an error in a change of 11%, against a bar of 3.5% and 22% for predicting no change", "least_change_taken_as_resolved": "13%"}, "mean bond length": {"bar": "missed, with an error in a change of 2.7% among films, against a bar of 2% and 22% for predicting no change", "least_change_taken_as_resolved": "4%"}, "mean coordination number": {"bar": "missed, with an error in a change of 13% (15% among films), against a bar of 10% and 69% for predicting no change", "least_change_taken_as_resolved": "17%"}}, "failed": {"Tauc gap, between like materials": "an error in a change of 29%, against a bar of 9% and 24% for predicting no change"}}, "remarks": ["Tauc's line is fitted to the cells' mean r²SCAN spectrum of independent electrons, raised by that much, where α is 100,000 to 400,000 cm⁻¹."], "caution": "Some of these results are doubtful; see the notes after them.", "density_g_per_cm3": {"mean": 5.308, "standard_error": 0.029, "cells": 6}, "youngs_modulus_gpa": {"mean": 19.138, "standard_error": 0.365, "cells": 5}, "refractive_index": {"mean": 4.521, "standard_error": 0.055, "cells": 4}, "tauc_gap_ev": {"mean": 0.576, "standard_error": 0.082, "cells": 4}, "mean_coordination": {"mean": 2.363, "standard_error": 0.018, "cells": 6}, "mean_bond_length_angstrom": {"mean": 2.678, "standard_error": 0.006, "cells": 6}, "formation_energy_ev_per_atom": {"mean": 0.097, "standard_error": 0.003, "cells": 6}, "reuss_lower_bound_on_youngs_modulus_gpa": 17.421, "neighbours": {"As": {"As": {"number": 0.536, "median_distance_angstrom": 2.514}, "S": {"number": 0.754, "median_distance_angstrom": 2.279}, "Te": {"number": 1.746, "median_distance_angstrom": 2.672}}, "S": {"As": {"number": 1.926, "median_distance_angstrom": 2.279}, "S": {"number": 0.037, "median_distance_angstrom": 2.062}, "Te": {"number": 0.037, "median_distance_angstrom": 2.614}}, "Te": {"As": {"number": 0.591, "median_distance_angstrom": 2.672}, "Te": {"number": 1.588, "median_distance_angstrom": 2.833}}}, "spectrum": {"note": "Near and below the gap it includes the defect states that so fast a quench leaves.", "photon_energy_ev": [0.1, 0.6, 1.1, 1.6, 2.1, 2.6, 3.1, 3.6], "epsilon_2": [0.0, 11.655, 8.774, 15.327, 18.407, 17.562, 14.989, 12.149]}, "notes_on_the_results": {"remarks": ["Cell 1 gave no response to a field. Its gap in r²SCAN is under 0.25 eV, which is too narrow for a finite field.", "Cell 2 gave no elastic constants. They came out unstable, which this method's noise can cause.", "Cell 3 gave no response to a field. Its gap in r²SCAN is under 0.25 eV, which is too narrow for a finite field.", "Cell 4 gave no response to a field. Its gap in r²SCAN is under 0.25 eV, which is too narrow for a finite field.", "Cell 2's response to a field is kept, but is doubtful. Its gap in r²SCAN is under 0.25 eV on the spectrum's finer mesh, and defect levels often inflate such a cell's ε∞, which here is 19.6.", "HSE06's highest filled and lowest empty levels at Γ, which may be a defect's, lie 0.43, 0.58, 0.33, 0.28 eV apart in the cells. It puts the six levels on each side of the gap 0.28 eV further apart, on average, than r²SCAN does.", "The cells' own indices are 4.477, 4.401, 4.590, 4.649, and those cells' mean density is 5.308 g/cm³.", "These cells' mean spectrum absorbs at the index's wavelength (α is about 70,000 cm⁻¹), so that figure is the real part."]}, "run_times": ["melt and quench on a learned NEP in LAMMPS, and an anneal on PET-MAD-S 1.6, 6 runs (97 to 103 atoms): 1,040 to 1,162 s each on 4 vCPUs (AMD EPYC).", "r²SCAN+rVV10 relaxation in VASP, 6 runs (97 to 103 atoms): 945 to 4,012 s each on 16 vCPUs (AMD EPYC, Intel Xeon).", "r²SCAN response to a field in VASP, with no result, 3 runs: 113 to 145 s each on 16 vCPUs (AMD EPYC, Intel Xeon).", "r²SCAN+rVV10 elastic constants in VASP, 5 runs (97 to 103 atoms): 918 to 2,038 s each on 16 vCPUs (AMD EPYC, Intel Xeon).", "HSE06 levels in VASP, 4 runs (97 to 103 atoms): 158 to 387 s each on 16 vCPUs (AMD EPYC, Intel Xeon).", "r²SCAN optical spectrum in VASP, 4 runs (97 to 103 atoms): 842 to 956 s each on 16 vCPUs (AMD EPYC, Intel Xeon).", "r²SCAN response to a field in VASP (103 atoms): 4,640 s on 16 vCPUs (AMD EPYC).", "r²SCAN+rVV10 force constants in VASP (103 atoms): 664 s on 16 vCPUs (AMD EPYC).", "r²SCAN+rVV10 elastic constants in VASP, with no result: 1,487 s on 16 vCPUs (AMD EPYC)."]}